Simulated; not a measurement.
{"molecule": "GeCl3(NSi2H6)", "what": "The cross section and rate for the ionisation of trichloro(disilylamino)germane by electrons, with its polarisability, in the gas", "formula": "H6Cl3GeNSi2", "ligands": {"NSi2H6": "disilylamido"}, "about": "Each species is calculated as one molecule in vacuum, in its lowest form found. Molecules are chosen to fill series, and some have never been made.", "series": ["The ions of MCl3(NSi2H6), in the gas", "The ions of GeCl3X, in the gas"], "method": {"structure": "The lowest form found of the neutral, a singlet, from starts that the learned potential OrbMol-v2 proposed. It was relaxed in ωB97X-D3(BJ), in PySCF.", "cross_section": "The binary-encounter-Bethe (BEB) model of Kim and Rudd (Phys. Rev. A 50, 3954), a formula with no fitted constant, on the binding and kinetic energies of Hartree–Fock orbitals from PySCF 2.15.1. Those are in def2-TZVP. The level with the largest share (97%) of the orbital that ωB97X-D3(BJ)'s ion lacks is moved to ωB97M-V's vertical ionisation energy, as is any that lies above that, and the others keep Hartree–Fock's energies, which are often too deep. The rates depend strongly on those levels, so they're rougher than the peak. It's the total over all the ions that a collision gives, but leaves out excitation followed by autoionisation. Orbitals of like energies are listed together. Atoms beyond Ne have that basis uncontracted, and SBKJC core potentials, after Huo and Kim (Chem. Phys. Lett. 319, 576). Ionisation from those cores is left out.", "on_G₀W₀'s_levels": "The same sum, on ωB97X-D3(BJ)'s orbitals in that basis, with their binding energies from PySCF's G₀W₀ (density-fitted, by analytic continuation), and with no level moved. Each estimates a band of the photoelectron spectrum, without spin–orbit coupling, though beyond about 20 eV a real band often breaks up into satellites. Levels that DFT puts deeper than 40 eV only keep DFT's energies, and are marked so. A level's make-up is Löwdin's, in the free atoms' orbitals.", "dipole_and_polarisability": "ωB97M-V without its VV10 term, in PySCF, with all electrons in x2c-TZVPPall and diffuse functions. The polarisability is the electronic part alone, from the dipole in small static fields."}, "checks_against_measurements": ["On 13 measured peak cross sections of main-group molecules (etchants, CO2 and halides of Si, Ga, Ge and Sn), BEB on Hartree–Fock's levels is off by a mean of 1.54 Å² (20.6%), and it misses the limits that were set beforehand (20% in values, 50% in their differences, and 85% of those with the right sign). Its mean signed error is -9.8%, and its largest is 3.71 Å². Its differences between related molecules are 38% off, and 10 of the 11 that are clearly not zero have the right sign. On those 13, BEB on G₀W₀'s levels is off by 22.7%, and misses the limits too. On 7 more (alcohols, oxides of nitrogen and C2H2), which are too few to judge, the two are off by 12.5% and 20.6%, or 16.1% and 19.5% with a rough value for SiMe4.", "The rates, and the cross sections away from the peak, aren't checked.", "On 240 measured photoelectron bands up to 20 eV, of 50 small closed-shell molecules with no metal (matched in order), G₀W₀ is off by a mean of 0.24 eV (1.6%) and at most 1.0 eV, which passes the limit of 3% that was set beforehand. On 58 measured first bands of closed shells, many with heavy atoms, G₀W₀ is off by a mean of 0.15 eV (1.3%) and at most 0.5 eV, which passes the limit of 3% that was set beforehand. Radicals' aren't checked.", "On 16 measured polarisabilities (of hydrides, halides, three metallocenes and OsO4), ωB97M-V is off by a mean of 0.31 Å³ (3.6%), which passes the limit of 6% that was set beforehand, as do its trends. It had no case like this one, so this counts as unchecked."], "vertical_ionisation_energy_eV": {"ωB97M-V": 10.13, "PBE0-D3(BJ)": 9.85, "r²SCAN-D4": 9.66, "B2GP-PLYP-D3(BJ)": 10.16, "CCSD(T)": 10.25}, "Hartree–Fock_orbitals_[binding_eV,kinetic_eV,electrons]": [[11.5, 32.5, 2, "moved to the ionisation energy"], [12.8, 22.1, 2], [12.8, 24.3, 4], [13.1, 25.7, 2], [13.4, 18.9, 4], [13.5, 23.2, 2], [13.7, 19.2, 4], [14.6, 20.4, 2], [14.7, 27.1, 2], [15.8, 21.6, 4], [16.1, 22.5, 2], [18.5, 16.8, 2], [20.7, 16.7, 4], [30.0, 14.7, 4], [30.5, 27.0, 2], [31.9, 30.8, 2], [423.6, 601.9, 2]], "BEB_cross_section_Å²": {"12 eV": 0.242, "15 eV": 1.94, "20 eV": 7.03, "30 eV": 14.2, "50 eV": 19.8, "70 eV": 20.7, "100 eV": 19.9, "200 eV": 15.3, "500 eV": 8.75, "1000 eV": 5.24}, "its_peak": {"eV": 70, "Å²": 20.7}, "BEB_rate_coefficient_for_Maxwellian_electrons_m³_per_s": {"kT = 2 eV": {"value": 2.8e-16, "with_the_methods'_highest_and_lowest_ionisation_energies": [2.8e-16, 3.2e-16]}, "kT = 3 eV": {"value": 3e-15, "with_the_methods'_highest_and_lowest_ionisation_energies": [3e-15, 3.2e-15]}, "kT = 5 eV": {"value": 2.4e-14, "with_the_methods'_highest_and_lowest_ionisation_energies": [2.3e-14, 2.4e-14]}, "kT = 10 eV": {"value": 1.4e-13, "with_the_methods'_highest_and_lowest_ionisation_energies": [1.4e-13, 1.4e-13]}}, "on_G₀W₀'s_levels": {"G₀W₀_levels_[binding_eV,kinetic_eV,electrons,make-up]": [[10.6, 34.0, 2, "57% N 2p, 29% H 1s"], [12.1, 22.3, 2, "64% Cl 3p, 24% H 1s"], [12.1, 24.5, 4, "98% Cl 3p"], [12.3, 26.5, 2, "50% Cl 3p, 20% N 2p"], [12.6, 23.3, 2, "87% Cl 3p"], [12.7, 18.9, 2, "46% Cl 3p, 34% H 1s"], [12.7, 20.5, 2, "35% H 1s, 34% Cl 3p"], [13.0, 18.8, 4, "48% Cl 3p, 29% H 1s"], [13.6, 27.9, 2, "34% Cl 3p, 32% N 2p"], [13.7, 20.0, 2, "28% Si 3p, 26% Cl 3p"], [14.8, 21.1, 4, "50% Cl 3p"], [15.0, 22.6, 2, "26% Cl 3p, 26% N 2p"], [17.2, 17.8, 2, "31% H 1s, 22% Si 3s"], [18.9, 15.2, 2, "38% Si 3s, 27% N 2p"], [18.9, 17.7, 2, "25% N 2p"], [25.3, 14.8, 4, "86% Cl 3s"], [25.9, 33.3, 2, "37% Cl 3s, 36% N 2s"], [27.0, 24.1, 2, "39% Cl 3s, 25% N 2s"], [392.5, 601.4, 2, "100% N 1s", "DFT's"]], "BEB_cross_section_Å²": {"12 eV": 0.165, "15 eV": 2.85, "20 eV": 8.74, "30 eV": 16.7, "50 eV": 22.4, "70 eV": 23.2, "100 eV": 22.0, "200 eV": 16.8, "500 eV": 9.51, "1000 eV": 5.67}, "its_peak": {"eV": 67, "Å²": 23.2}, "BEB_rate_coefficient_for_Maxwellian_electrons_m³_per_s": {"kT = 2 eV": 3.7e-16, "kT = 3 eV": 3.9e-15, "kT = 5 eV": 2.9e-14, "kT = 10 eV": 1.6e-13}, "agreement": "Its first level, at 10.57 eV, is 4% above ωB97M-V's vertical ionisation energy. Its peak is 12% above that on Hartree–Fock's levels, and its rate at kT = 3 eV is 29% above theirs."}, "in_ωB97M-V": {"dipole_moment_D": 1.46, "mean_polarisability_Å³": 18.9}, "atoms_in_ωB97X-D3(BJ)_Å": "Ge 0.000 0.000 0.000; Cl 1.724 -0.970 0.764; Cl -0.278 -0.591 -2.017; Cl -1.694 -0.659 1.091; Si -1.031 2.838 -0.399; N 0.235 1.771 0.147; Si 1.690 2.449 0.824; H -0.528 3.731 -1.471; H -2.128 1.988 -0.921; H -1.526 3.670 0.726; H 2.884 2.079 0.027; H 1.489 3.920 0.769; H 1.885 2.024 2.230", "run_times": ["ωB97X-D3(BJ) relaxations of a neutral species, with its vibrations, and its single points in four functionals and with spin–orbit coupling, and its ions at that structure, its Hartree–Fock orbitals and its dipole in small fields, in PySCF (13 atoms): 755 s on 8 vCPUs (AMD EPYC).", "ωB97X-D3(BJ) single points of a neutral and its cation, with the neutral's Hartree–Fock orbitals and G0W0 levels, in PySCF (13 atoms): 216 s on 8 vCPUs (AMD EPYC)."]}